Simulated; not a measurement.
{"formula": "MnSiTe3", "space_group": "R-3", "property": "magnetic ground state among collinear orders", "method": {"name": "r²SCAN+rVV10", "program": "dft", "known_error": "On metals of V to Ni other than oxides and halides in our tests, it told rightly whether a magnet has a net moment or is an antiferromagnet in 82 of 96, made strong magnets' net moments 14% too large on average, and gave moments to 13 of 22 that have no magnetic order. Its competing phases and elements may have used one too. Put on one zero, their energies agreed within 0.13 meV per atom in nine of ten, but about one magnetic run in fifty ended in another state."}, "notes": ["The moments are spins alone, and a site's is that within a sphere whose radius is about 0.4 of its atom's shortest bond.", "The values with spin–orbit coupling rest on a further run, with no atom moved and the spins started along c. All the others leave it out.", "The polarisation is averaged over about 0.1 eV.", "r²SCAN+rVV10 can give a metal moments that are too large, or that the real one lacks, and can choose the wrong order."], "caution": "Some of these results are doubtful; see the notes after them.", "values": {"magnetic_order": "ferromagnetic", "kind_of_order_is_decided_in_this_method": true, "net_moment_μB_per_formula_unit": 4.0, "magnetisation_T": 0.33, "site_moments_μB": {"Mn": 4.16, "Te": -0.06}, "spin_polarisation_at_fermi_level_percent": 100, "whole_band_gap_of_the_insulating_spin_eV": 1.08, "with_spin_orbit": {"sizes_of_spin_moments_μB": {"Mn": 4.16}, "net_spin_moment_μB_per_formula_unit": 4.02}, "without_it_on_the_same_k_points": {"sizes_of_spin_moments_μB": {"Mn": 4.16}, "net_spin_moment_μB_per_formula_unit": 4.0}, "list_of_orders": [{"order": "parallel spins", "energy_meV_per_magnetic_atom": 0}, {"order": "spins opposed in none of the Mn–Mn pairs at 3.96 Å and half at 6.88 Å", "energy_meV_per_magnetic_atom": 29}, {"order": "spins opposed in 2/3 of the Mn–Mn pairs at 3.96 Å and all at 6.88 Å", "energy_meV_per_magnetic_atom": 48}, {"order": "spins opposed in none of the Mn–Mn pairs at 3.96 Å and all at 6.88 Å", "energy_meV_per_magnetic_atom": 60}, {"order": "spins opposed in all of the Mn–Mn pairs at 3.96 Å and none at 6.88 Å", "energy_meV_per_magnetic_atom": 82}]}, "structure": {"cell": {"a": 6.856, "c": 20.711}, "sites": [["Mn", "6c", 0, 0, 0.1659], ["Si", "6c", 0, 0, 0.4446], ["Te", "18f", 0.0022, 0.3558, 0.414]], "relaxed_in": "r²SCAN+rVV10", "starting_structure": "a calculated one from the Alexandria database"}, "ground_state": {"method": "r²SCAN+rVV10", "program": "dft", "energy_above_hull_meV_per_atom": 0}, "notes_on_the_results": {"notes": ["By their coarse meshes of k-points, the list's energies can be several meV off.", "This is the lowest state found from 13 collinear starts. The list's distances and energies, per Mn, are from rougher runs with fewer k-points, on the structure relaxed from parallel spins. With the two compared states relaxed and with the full k-points, the best other state of short period lies 44 meV per Mn higher. An order that turns over less often, as with two layers up and two down, lies closer to parallel spins, at +26 meV per Mn with the full k-points, but isn't counted as the best other state. The list leaves out further states, from +69 up.", "The Mn ions lie on a symmetry axis and, by a rough count from the net moment, may have their d level partly filled. Uniform strains that split it led to no clearly lower state, but no run started from a Jahn–Teller distortion that alternates from ion to ion. So r²SCAN+rVV10 could have missed a gap that needs such a distortion, or an order of the orbitals or charges.", "It is a half-metal, with its gap in the minority spin."]}}